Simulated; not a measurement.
{"formula": "IrSb2", "space_group": "P2_1/c", "property": "elastic stiffness", "method": {"name": "r²SCAN, from the stresses under strains of about 1% with the atoms relaxed, at 0 K", "program": "our DFT code", "known_error": "In our tests of r²SCAN on semiconductors and insulators without moments, the bulk modulus was typically 6% from the measured one (167 crystals), and the shear modulus 4%, mostly too high (57)."}, "notes": ["The constants are the independent ones, in Voigt's notation, with x along a and y in the plane of a and b.", "The first three moduli are a polycrystal's, as Hill's means of Reuss's and Voigt's bounds, and they give the sound speeds and the Debye temperature. The hydrostatic bulk modulus is a single crystal's, in the limit of zero pressure. The minimum conductivity is Cahill's estimate of what vibrations alone would carry in the same solid fully disordered, at high temperature, and isn't the crystal's.", "An elastically stable crystal can still have unstable vibrations.", "The values leave out spin–orbit coupling."], "caution": "The crystal's structure or ground state is in some doubt; see the notes after the results.", "structure": {"cell": {"a": 6.647, "b": 6.594, "c": 6.746, "beta": 114.76}, "sites": [["Ir", "4e", 0.2287, 0.0007, 0.21], ["Sb", "4e", 0.1555, 0.6372, 0.3225], ["Sb", "4e", 0.3505, 0.1338, 0.6223]], "relaxed_in": "r²SCAN", "starting_structure": "a calculated one from the Materials Project"}, "values": {"bulk_modulus_GPa": 129, "shear_modulus_GPa": 82.5, "young_modulus_GPa": 204, "poisson_ratio": 0.24, "elastically_stable": true, "elastic_constants_GPa": {"C11": 230, "C12": 70.1, "C13": 71.5, "C22": 297, "C23": 62.3, "C33": 240, "C44": 77.6, "C55": 68.5, "C66": 98.2, "C15": 7.6, "C25": -17.4, "C35": -26.3, "C46": -26.9}, "density_g_per_cm3": 10.8, "hydrostatic_bulk_modulus_GPa": 127, "bulk_modulus_bounds_GPa": [127, 131], "shear_modulus_bounds_GPa": [78.6, 86.4], "universal_anisotropy_index": 0.53, "bulk_over_shear_modulus": 1.56, "young_moduli_along_x_y_z_GPa": [195, 265, 202], "linear_compressibilities_along_x_y_z_per_TPa": [2.72, 2.19, 2.93], "longitudinal_sound_speed_km_per_s": 4.71, "transverse_sound_speed_km_per_s": 2.77, "mean_sound_speed_km_per_s": 3.07, "debye_temperature_K": 324, "minimum_lattice_thermal_conductivity_W_per_m_K": 0.72}, "measured": ["Measured: density 11.17 g/cm³ (arsenopyrite, 298 K).", "Measured: density 10.98 g/cm³ (300 K)."], "ground_state": {"method": "r²SCAN", "program": "our DFT code", "energy_above_hull_meV_per_atom": 0, "magnetic_order": "none"}, "notes_on_the_results": {"notes": ["The remaining notes are on the crystal's structure and ground state.", "An estimate puts this formula's other structure higher. It rests on a stored DFT result in ABINIT's r²SCAN, shifted by a fit to the scale of our DFT code's r²SCAN. Only the shift depends on a structure that a learned potential relaxed.", "Without spin–orbit coupling, a narrow gap in r²SCAN of a compound of Sb, Te, Hg or Tl can be too wide as well as too narrow."]}, "run_times": {"this_property": ["Our DFT code, r²SCAN relaxation in a fixed cell for the elastic constants, 8 runs (12 atoms, 192 k-points): from 27 s to 56 s (both of those: 5 steps) on 16 vCPUs, summing to 5.2 min."]}}